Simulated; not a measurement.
{"material": "ZrZn on Ge(001)", "family": "metallic compounds on silicon and germanium", "design": {"semiconductor": "Ge", "face": "(001)", "contact": "ZrZn"}, "name": "ZrZn on Ge(001)", "semiconductor": "Ge", "semiconductor_face": "(001)", "contact": "ZrZn", "contact_structure": "relaxed from COD 1540230", "contact_space_group": "Pm-3m", "spin": "none, so any magnetic order is left out", "terminating_element": null, "segregated_element": null, "method": "Periodic cells of alternating semiconductor and contact, each with two interfaces and its own orientation of the contact, which takes the strain. The learned potential PET-MAD chose each cell's endings and arrangement. Our DFT code then relaxed all but the semiconductor's middle in r²SCAN (PAW, 480 eV). A barrier joins r²SCAN's Fermi level to the bulk's HSE06 band edges through the electrostatic potential in that middle, with spin–orbit coupling in the valence edge. It and the interface energy are means of the cell's two interfaces. The interface energy is against the bulk semiconductor and the strained contact, whose strain energy is the learned potential's, at the chemical potentials given, which are in the middle of any range that is left free, and against the pure element for any added atoms. That with no reservoir has each cell at the potentials that favour it least, of those that the two crystals allow. A relaxation has settled once its forces are under 0.12 eV/Å and the next step promises under 0.03 eV, or once they are under 0.35 eV/Å and two steps have gained under 0.03 eV.", "check_against_measurements": {"summary": "This method failed its comparison with measurements on such contacts. Against published barriers of 12 compound contacts on Si and Ge, half of them sputtered nitrides and most with one reading, it was 0.30 eV off (root mean square). The difference between two contacts was 0.36 eV off, which is worse than the 0.26 eV of predicting none, and had the right sign in only 7 of 18 pairs that differ by 0.2 eV or more. Three of the nitrides, including the worst miss, had an amorphous layer at the interface, which the calculation lacks, but it fails without them too. SiGe and interface energies are unchecked. So these values are this method's, and aren't known to be a real contact's.", "properties": {}}, "known_limit": "In the comparison with measurements, six of the seven contacts on Ge whose electron barriers were calculated under 0.35 eV measure 0.49 to 0.60 eV. So a low calculated electron barrier on Ge, or a high one for holes, is probably not a real contact's.", "notes": ["every interface is clean and at 0 K; the search lets the outer 3 to 4 Å of each crystal mix, which for a reactive metal can take up most or all of the contact, as that may be only 11 Å thick", "the search is short and can miss the lowest arrangement, and the barriers have no image lowering or band bending", "the k-mesh is shifted to leave out the zone's centre, so states at a band's very edge aren't sampled; a negative barrier means that the Fermi level lies in the band, and its size is rough", "VASP supplied the band edges' small steps from the k-mesh to the true extrema, and the spin–orbit shift"], "caution": "Some of these results are doubtful; see the notes after them.", "electron_barrier_eV": 0.51, "hole_barrier_eV": 0.14, "hse06_band_gap_eV": 0.65, "interface_energy_J_per_m2": 0.1, "interface_energy_with_no_reservoir_J_per_m2": 0.33, "values_are": "means over the cells", "cells_without_a_result": 0, "barrier_standard_error_eV": 0.07, "barrier_standard_error_is": "from the 0.14 eV by which such a contact's cells usually scatter", "chemical_potentials_against_the_elements_eV": {"Ge": 0.0, "Zr": -0.33, "Zn": -0.33}, "cells": [{"contact_face": "(100)", "contact_strains_percent": [-4.5, -4.5], "area_angstrom2": 80.5, "formula": "Ge79Zn32Zr43", "electron_barrier_eV": 0.42, "hole_barrier_eV": 0.23, "interface_energy_J_per_m2": 0.15, "depth_of_the_deepest_atom_whose_bonding_differs_from_the_bulks_angstrom": 5.7, "k_mesh": [4, 4, 1], "largest_force_eV_per_angstrom": 0.09, "relaxation_settled": true, "thickest_mixed_layer_angstrom": 3.9, "contact_atoms": 75, "contact_atoms_over_3.6_angstrom_from_the_semiconductors": 45, "structure_from_the_learned_potential": {"lattice_angstrom": [[4.013, 8.027, 0.0], [-8.027, 4.013, 0.0], [1.869, -1.758, 38.943]], "species": ["Zn", "Zn", "Zn", "Zn", "Zn", "Zn", "Zn", "Zn", "Ge", "Ge", "Zr", "Zr", "Zr", "Zr", "Zr", "Zr", "Ge", "Ge", "Zr", "Ge", "Ge", "Zr", "Ge", "Ge", "Ge", "Ge", "Zr", "Ge", "Ge", "Ge", "Ge", "Ge", "Ge", "Ge", "Ge", "Ge", "Ge", "Ge", "Ge", "Ge", "Ge", "Ge", "Ge", "Ge", "Ge", "Ge", "Ge", "Ge", "Ge", "Ge", "Ge", "Ge", "Ge", "Ge", "Ge", "Ge", "Ge", "Ge", "Ge", "Ge", "Ge", "Ge", "Ge", "Ge", "Ge", "Ge", "Ge", "Ge", "Ge", "Ge", "Ge", "Ge", "Ge", "Ge", "Ge", "Ge", "Ge", "Ge", "Ge", "Ge", "Ge", "Ge", "Ge", "Ge", "Ge", "Ge", "Ge", "Ge", "Zr", "Zr", "Ge", "Ge", "Ge", "Ge", "Ge", "Ge", "Ge", "Ge", "Zr", "Zr", "Zr", "Zr", "Zr", "Zr", "Zr", "Zr", "Zn", "Zn", "Zn", "Zn", "Zn", "Zn", "Zn", "Zn", "Zr", "Zr", "Zr", "Zr", "Zr", "Zr", "Zr", "Zr", "Zn", "Zn", "Zn", "Zn", "Zn", "Zn", "Zn", "Zn", "Zr", "Zr", "Zr", "Zr", "Zr", "Zr", "Zr", "Zr", "Zn", "Zn", "Zn", "Zn", "Zn", "Zn", "Zn", "Zn", "Zr", "Zr", "Zr", "Zr", "Zr", "Zr", "Zr", "Zr"], "cartesian_positions_angstrom": [[-3.441, 3.572, -14.74], [0.978, 8.81, -14.715], [-2.925, 10.75, -14.676], [-4.732, 7.081, -14.571], [2.111, 5.47, -14.565], [0.263, 1.791, -14.548], [-1.759, 7.874, -14.519], [-0.605, 4.569, -14.398], [3.032, 7.722, -13.596], [-5.663, 4.872, -13.154], [-2.972, 5.659, -13.055], [-0.94, 10.272, -12.893], [-1.843, 2.25, -12.653], [0.575, 6.865, -12.595], [-4.043, 9.231, -12.413], [1.491, 3.374, -12.362], [-1.797, 7.855, -11.907], [-0.874, 4.564, -11.685], [-7.705, 4.293, -11.282], [-4.009, 6.833, -10.77], [0.413, 9.062, -10.731], [-3.697, 3.926, -10.517], [2.285, 6.125, -10.34], [-2.132, 10.253, -10.271], [-1.39, 2.108, -9.857], [-6.315, 6.231, -9.795], [-0.379, 6.474, -9.646], [-2.47, 8.122, -9.018], [2.149, 8.014, -8.596], [-1.867, 4.252, -8.516], [-6.058, 4.113, -8.571], [1.84, 4.295, -8.518], [-0.065, 7.973, -7.255], [-3.978, 4.026, -7.184], [-4.107, 8.116, -7.176], [-3.979, 11.992, -7.04], [-0.027, 4.097, -6.955], [-0.009, 9.996, -5.774], [-4.023, 6.064, -5.747], [-4.004, 10.01, -5.646], [0.007, 1.995, -5.668], [0.003, 6.121, -5.624], [2.007, 6.02, -4.257], [-2.007, 2.007, -4.257], [-2.007, 6.02, -4.257], [-2.007, 10.033, -4.257], [-6.02, 6.02, -4.257], [2.007, 8.027, -2.838], [-2.007, 4.013, -2.838], [-2.007, 8.027, -2.838], [-6.02, 4.013, -2.838], [-6.02, 8.027, -2.838], [-4.013, 8.027, -1.419], [0.0, 0.0, -1.419], [0.0, 4.013, -1.419], [0.0, 8.027, -1.419], [-4.013, 4.013, -1.419], [-4.013, 10.033, 0.0], [0.0, 2.007, 0.0], [0.0, 6.02, 0.0], [0.0, 10.033, 0.0], [-4.013, 6.02, 0.0], [-2.007, 6.02, 1.419], [-2.007, 10.033, 1.419], [-6.02, 6.02, 1.419], [2.007, 6.02, 1.419], [-2.007, 2.007, 1.419], [-2.007, 8.027, 2.838], [-6.02, 4.013, 2.838], [-6.02, 8.027, 2.838], [2.007, 8.027, 2.838], [-2.007, 4.013, 2.838], [0.0, 4.013, 4.257], [0.0, 8.027, 4.257], [-4.013, 4.013, 4.257], [-4.013, 8.027, 4.257], [0.0, 0.0, 4.257], [-5.986, 6.726, 6.725], [-0.038, 5.998, 5.811], [-0.035, 10.099, 5.765], [-3.946, 5.984, 5.649], [-4.061, 10.005, 5.834], [-0.045, 2.016, 5.634], [1.913, 7.275, 6.721], [-2.039, 2.745, 7.059], [-2.0, 10.135, 7.336], [-2.074, 5.287, 7.188], [-5.716, 5.718, 8.892], [-0.289, 0.647, 8.169], [2.071, 5.082, 8.217], [-2.676, 5.073, 9.681], [-1.211, 8.84, 9.488], [-3.766, 8.139, 9.708], [-0.086, 5.818, 9.734], [0.621, 3.278, 9.823], [-1.978, 2.18, 9.683], [-6.078, 3.38, 9.676], [-4.664, 10.701, 9.972], [1.123, 7.989, 11.213], [-4.815, 5.991, 11.392], [-3.932, 2.957, 11.445], [-1.885, 7.012, 11.597], [0.162, 0.985, 11.441], [2.091, 4.938, 11.688], [-0.998, 3.995, 11.892], [-2.848, 9.918, 11.936], [-1.978, 1.763, 13.357], [-0.644, 8.914, 13.396], [-5.822, 4.113, 13.404], [-3.066, 5.02, 13.46], [0.209, 6.168, 13.438], [2.969, 7.093, 13.413], [1.24, 2.868, 13.444], [-3.98, 7.831, 13.498], [2.13, 4.985, 15.236], [-4.912, 5.96, 15.393], [-1.881, 6.989, 15.182], [-0.868, 3.972, 15.187], [0.113, 0.952, 15.168], [-2.886, 9.995, 15.208], [-3.876, 2.956, 15.202], [1.133, 7.991, 15.397], [3.209, 7.007, 17.071], [-3.82, 8.009, 17.063], [-0.96, 8.983, 17.064], [0.038, 5.958, 17.066], [1.044, 2.938, 17.062], [-5.963, 3.924, 17.061], [-2.8, 4.991, 17.057], [-1.799, 2.007, 17.06], [2.121, 4.975, 18.769], [-4.885, 5.959, 18.859], [-1.89, 6.997, 18.937], [-0.871, 3.972, 18.918], [0.132, 0.943, 18.931], [-2.897, 9.989, 18.93], [-3.877, 2.968, 18.782], [1.117, 8.006, 18.872], [3.04, 6.905, 20.679], [-3.998, 8.003, 20.685], [-0.857, 9.139, 20.722], [0.177, 5.972, 20.663], [1.179, 3.014, 20.654], [-5.751, 3.881, 20.713], [-2.916, 4.89, 20.699], [-1.947, 2.022, 20.697], [2.034, 4.919, 22.559], [-4.908, 5.936, 22.47], [-1.903, 6.999, 22.419], [-0.818, 4.002, 22.523], [0.172, 0.95, 22.375], [-2.983, 10.004, 22.515], [-3.745, 3.001, 22.756], [1.066, 8.016, 22.454]]}, "structure_relaxed_in_r2scan": {"lattice_angstrom": [[4.013, 8.027, 0.0], [-8.027, 4.013, 0.0], [1.888, -1.757, 38.88]], "species": ["Zn", "Zn", "Zn", "Zn", "Zn", "Zn", "Zn", "Zn", "Ge", "Ge", "Zr", "Zr", "Zr", "Zr", "Zr", "Zr", "Ge", "Ge", "Zr", "Ge", "Ge", "Zr", "Ge", "Ge", "Ge", "Ge", "Zr", "Ge", "Ge", "Ge", "Ge", "Ge", "Ge", "Ge", "Ge", "Ge", "Ge", "Ge", "Ge", "Ge", "Ge", "Ge", "Ge", "Ge", "Ge", "Ge", "Ge", "Ge", "Ge", "Ge", "Ge", "Ge", "Ge", "Ge", "Ge", "Ge", "Ge", "Ge", "Ge", "Ge", "Ge", "Ge", "Ge", "Ge", "Ge", "Ge", "Ge", "Ge", "Ge", "Ge", "Ge", "Ge", "Ge", "Ge", "Ge", "Ge", "Ge", "Ge", "Ge", "Ge", "Ge", "Ge", "Ge", "Ge", "Ge", "Ge", "Ge", "Ge", "Zr", "Zr", "Ge", "Ge", "Ge", "Ge", "Ge", "Ge", "Ge", "Ge", "Zr", "Zr", "Zr", "Zr", "Zr", "Zr", "Zr", "Zr", "Zn", "Zn", "Zn", "Zn", "Zn", "Zn", "Zn", "Zn", "Zr", "Zr", "Zr", "Zr", "Zr", "Zr", "Zr", "Zr", "Zn", "Zn", "Zn", "Zn", "Zn", "Zn", "Zn", "Zn", "Zr", "Zr", "Zr", "Zr", "Zr", "Zr", "Zr", "Zr", "Zn", "Zn", "Zn", "Zn", "Zn", "Zn", "Zn", "Zn", "Zr", "Zr", "Zr", "Zr", "Zr", "Zr", "Zr", "Zr"], "cartesian_positions_angstrom": [[-3.497, 3.613, -14.77], [0.939, 8.831, -14.723], [-2.969, 10.848, -14.632], [-4.762, 7.092, -14.57], [2.059, 5.435, -14.497], [0.245, 1.78, -14.548], [-1.706, 7.846, -14.558], [-0.596, 4.588, -14.4], [2.96, 7.735, -13.582], [-5.634, 4.922, -13.208], [-2.967, 5.685, -13.087], [-0.956, 10.3, -12.925], [-1.87, 2.287, -12.665], [0.521, 6.928, -12.565], [-4.088, 9.318, -12.303], [1.45, 3.382, -12.361], [-1.827, 7.884, -11.991], [-0.928, 4.575, -11.657], [-7.638, 4.412, -11.348], [-4.042, 6.885, -10.802], [0.372, 9.165, -10.741], [-3.753, 4.061, -10.427], [2.202, 6.192, -10.292], [-2.164, 10.302, -10.287], [-1.482, 2.118, -9.838], [-6.259, 6.208, -9.769], [-0.5, 6.501, -9.7], [-2.594, 8.166, -9.12], [2.071, 8.039, -8.53], [-1.869, 4.264, -8.468], [-6.066, 4.089, -8.503], [1.842, 4.293, -8.515], [-0.131, 7.932, -7.244], [-3.952, 3.996, -7.134], [-4.118, 8.113, -7.175], [-4.021, 11.993, -7.022], [-0.014, 4.076, -6.938], [-0.018, 9.949, -5.762], [-4.02, 6.059, -5.747], [-4.003, 10.005, -5.64], [0.007, 1.986, -5.654], [0.005, 6.107, -5.614], [2.007, 6.02, -4.257], [-2.007, 2.007, -4.257], [-2.007, 6.02, -4.257], [-2.007, 10.033, -4.257], [-6.02, 6.02, -4.257], [2.007, 8.027, -2.838], [-2.007, 4.013, -2.838], [-2.007, 8.027, -2.838], [-6.02, 4.013, -2.838], [-6.02, 8.027, -2.838], [-4.013, 8.027, -1.419], [0.0, 0.0, -1.419], [0.0, 4.013, -1.419], [0.0, 8.027, -1.419], [-4.013, 4.013, -1.419], [-4.013, 10.033, 0.0], [0.0, 2.007, 0.0], [0.0, 6.02, 0.0], [0.0, 10.033, 0.0], [-4.013, 6.02, 0.0], [-2.007, 6.02, 1.419], [-2.007, 10.033, 1.419], [-6.02, 6.02, 1.419], [2.007, 6.02, 1.419], [-2.007, 2.007, 1.419], [-2.007, 8.027, 2.838], [-6.02, 4.013, 2.838], [-6.02, 8.027, 2.838], [2.007, 8.027, 2.838], [-2.007, 4.013, 2.838], [0.0, 4.013, 4.257], [0.0, 8.027, 4.257], [-4.013, 4.013, 4.257], [-4.013, 8.027, 4.257], [0.0, 0.0, 4.257], [-5.962, 6.635, 6.96], [-0.094, 5.982, 5.777], [-0.01, 10.083, 5.754], [-4.004, 5.98, 5.666], [-4.081, 9.988, 5.792], [0.024, 2.039, 5.649], [1.868, 7.299, 6.587], [-2.015, 2.755, 7.031], [-2.01, 9.847, 7.245], [-2.112, 5.276, 7.141], [-5.71, 5.423, 9.101], [-0.319, 0.651, 8.108], [2.02, 5.158, 8.144], [-2.786, 5.271, 9.585], [-1.182, 8.711, 9.464], [-3.812, 8.057, 9.63], [-0.122, 5.885, 9.679], [0.568, 3.295, 9.655], [-1.917, 2.276, 9.647], [-6.214, 3.09, 9.427], [-4.675, 10.7, 9.936], [1.157, 8.098, 11.104], [-4.784, 6.126, 11.518], [-4.048, 3.058, 11.29], [-1.863, 7.02, 11.62], [0.287, 0.982, 11.305], [2.018, 4.925, 11.575], [-1.078, 4.051, 11.765], [-2.866, 9.85, 11.875], [-1.969, 1.802, 13.236], [-0.583, 8.971, 13.297], [-5.831, 4.122, 13.309], [-3.092, 5.031, 13.43], [0.245, 6.232, 13.351], [2.946, 7.123, 13.293], [1.181, 2.889, 13.372], [-4.017, 7.891, 13.5], [2.116, 5.032, 15.143], [-4.97, 5.972, 15.344], [-1.883, 7.052, 15.079], [-0.871, 4.022, 15.117], [0.083, 0.973, 15.078], [-2.882, 10.048, 15.168], [-3.867, 2.976, 15.109], [1.145, 8.026, 15.327], [3.194, 7.011, 16.996], [-3.846, 8.043, 16.965], [-0.951, 9.036, 16.98], [0.044, 5.985, 16.986], [1.018, 2.994, 16.991], [-5.954, 3.925, 16.994], [-2.813, 5.015, 16.962], [-1.814, 2.062, 16.984], [2.116, 5.007, 18.715], [-4.889, 5.993, 18.792], [-1.891, 7.036, 18.804], [-0.882, 4.011, 18.848], [0.133, 0.959, 18.791], [-2.911, 9.998, 18.865], [-3.89, 3.012, 18.733], [1.109, 8.053, 18.791], [3.031, 6.964, 20.604], [-3.974, 7.995, 20.604], [-0.876, 9.16, 20.65], [0.166, 6.021, 20.584], [1.158, 3.003, 20.566], [-5.783, 3.91, 20.632], [-2.906, 4.947, 20.623], [-1.916, 2.036, 20.62], [2.059, 4.903, 22.438], [-4.919, 5.939, 22.385], [-1.91, 7.033, 22.376], [-0.797, 4.052, 22.428], [0.172, 0.997, 22.318], [-2.987, 10.024, 22.426], [-3.751, 3.021, 22.64], [1.036, 8.031, 22.36]]}}, {"contact_face": "(111)", "contact_strains_percent": [2.5, -1.4], "area_angstrom2": 96.6, "formula": "Ge101Zn30Zr38", "electron_barrier_eV": 0.42, "hole_barrier_eV": 0.24, "interface_energy_J_per_m2": 0.09, "rough_electron_barriers_at_the_semiconductors_upper_and_lower_faces_from_the_field_in_its_middle_eV": [0.36, 0.47], "k_mesh": [4, 2, 1], "largest_force_eV_per_angstrom": 0.074, "relaxation_settled": true, "thickest_mixed_layer_angstrom": 2.0, "contact_atoms": 68, "contact_atoms_over_3.6_angstrom_from_the_semiconductors": 34, "structure_from_the_learned_potential": {"lattice_angstrom": [[-8.027, 0.0, 0.0], [-4.013, -12.04, 0.0], [0.961, 4.558, 36.542]], "species": ["Zn", "Zn", "Zn", "Zn", "Zn", "Zr", "Zr", "Zr", "Zr", "Zr", "Zn", "Zn", "Zn", "Zn", "Zn", "Zr", "Zr", "Zr", "Ge", "Ge", "Zr", "Ge", "Zr", "Ge", "Ge", "Ge", "Zr", "Ge", "Ge", "Zr", "Ge", "Ge", "Ge", "Ge", "Ge", "Ge", "Ge", "Ge", "Ge", "Ge", "Ge", "Ge", "Ge", "Ge", "Ge", "Ge", "Ge", "Ge", "Ge", "Ge", "Ge", "Ge", "Ge", "Ge", "Ge", "Ge", "Ge", "Ge", "Ge", "Ge", "Ge", "Ge", "Ge", "Ge", "Ge", "Ge", "Ge", "Ge", "Ge", "Ge", "Ge", "Ge", "Ge", "Ge", "Ge", "Ge", "Ge", "Ge", "Ge", "Ge", "Ge", "Ge", "Ge", "Ge", "Ge", "Ge", "Ge", "Ge", "Ge", "Ge", "Ge", "Ge", "Ge", "Ge", "Ge", "Ge", "Ge", "Ge", "Ge", "Ge", "Ge", "Ge", "Ge", "Ge", "Ge", "Ge", "Ge", "Ge", "Ge", "Ge", "Ge", "Ge", "Ge", "Ge", "Ge", "Ge", "Ge", "Zr", "Zr", "Ge", "Ge", "Ge", "Ge", "Ge", "Zr", "Zr", "Zr", "Zr", "Ge", "Zn", "Zn", "Zn", "Zn", "Zn", "Zr", "Zr", "Zr", "Zr", "Zr", "Zn", "Zn", "Zn", "Zn", "Zn", "Zr", "Zr", "Zr", "Zr", "Zr", "Zn", "Zn", "Zn", "Zn", "Zn", "Zr", "Zr", "Zr", "Zr", "Zr", "Zn", "Zn", "Zn", "Zn", "Zn", "Zr", "Zr", "Zr", "Zr", "Zr"], "cartesian_positions_angstrom": [[-5.837, -10.034, -15.464], [-9.69, -7.715, -15.174], [-5.717, -0.339, -15.242], [-1.59, -2.815, -15.02], [-5.581, -5.21, -14.91], [-3.187, -10.05, -14.566], [-6.979, -7.695, -14.463], [-2.998, -0.339, -14.532], [-6.855, -2.767, -14.211], [-2.834, -5.273, -14.232], [-8.461, -10.028, -13.884], [-7.991, -5.323, -13.303], [-3.99, -2.722, -13.367], [-4.307, -7.612, -13.328], [-0.336, -0.437, -13.366], [-6.114, -10.038, -12.303], [-9.39, -7.96, -12.123], [-5.384, -0.076, -12.156], [-6.529, -7.335, -11.828], [-2.53, -0.693, -11.87], [-5.52, -4.532, -11.693], [-3.332, -10.032, -11.833], [-1.514, -3.466, -11.72], [-7.219, -2.089, -11.618], [-3.198, -5.92, -11.617], [-8.442, -10.045, -10.394], [-4.287, -8.005, -10.161], [-8.621, -5.848, -10.32], [-4.608, -2.162, -10.314], [-0.285, -0.017, -10.171], [-2.272, -1.985, -9.5], [-6.286, -6.038, -9.484], [-6.178, -10.034, -9.506], [-5.638, 0.047, -9.184], [-9.643, -8.088, -9.176], [-1.764, -4.251, -8.598], [-5.78, -3.768, -8.589], [-6.06, -8.037, -8.002], [-2.05, 0.009, -8.005], [-7.772, 0.007, -7.193], [-3.757, -8.029, -7.188], [-7.856, -3.901, -7.151], [-3.838, -4.114, -7.151], [-8.272, -7.998, -7.054], [-4.263, -0.022, -7.058], [-8.03, -5.934, -5.7], [-8.0, -1.947, -5.687], [-3.987, -6.07, -5.689], [-4.017, -2.083, -5.7], [-8.089, -10.03, -5.664], [-3.972, -10.032, -5.729], [-6.02, -10.033, -4.257], [-6.02, -6.02, -4.257], [-10.033, -10.033, -4.257], [-2.007, -6.02, -4.257], [-2.007, -2.007, -4.257], [-6.02, -2.007, -4.257], [-6.02, -8.027, -2.838], [-6.02, -4.013, -2.838], [-10.033, -8.027, -2.838], [-2.007, -4.013, -2.838], [-2.007, 0.0, -2.838], [-6.02, 0.0, -2.838], [-4.013, -12.04, -1.419], [-4.013, -8.027, -1.419], [-8.027, -12.04, -1.419], [-8.027, -8.027, -1.419], [-8.027, -4.013, -1.419], [-4.013, -4.013, -1.419], [-4.013, -10.033, 0.0], [-4.013, -6.02, 0.0], [-8.027, -10.033, 0.0], [-8.027, -6.02, 0.0], [-8.027, -2.007, 0.0], [-4.013, -2.007, 0.0], [-6.02, -2.007, 1.419], [-10.033, -10.033, 1.419], [-2.007, -2.007, 1.419], [-6.02, -10.033, 1.419], [-6.02, -6.02, 1.419], [-2.007, -6.02, 1.419], [-6.02, 0.0, 2.838], [-10.033, -8.027, 2.838], [-2.007, 0.0, 2.838], [-6.02, -8.027, 2.838], [-6.02, -4.013, 2.838], [-2.007, -4.013, 2.838], [-4.013, -4.013, 4.257], [-8.027, -12.04, 4.257], [-8.027, -4.013, 4.257], [-4.013, -12.04, 4.257], [-4.013, -8.027, 4.257], [-8.027, -8.027, 4.257], [-4.033, -2.002, 5.713], [-8.055, -10.03, 5.624], [-8.029, -2.007, 5.694], [-4.043, -10.032, 5.689], [-3.997, -6.022, 5.7], [-8.012, -6.033, 5.696], [-6.106, -9.998, 7.072], [-2.001, -2.078, 7.129], [-10.015, -10.031, 7.057], [-6.0, -6.003, 7.144], [-6.044, -1.974, 7.171], [-10.009, -6.072, 7.131], [-2.09, -0.007, 8.453], [-5.945, 0.082, 8.579], [-5.965, -8.03, 8.568], [-1.892, -4.098, 8.583], [-5.924, -3.98, 8.604], [-9.968, -8.107, 8.572], [-4.127, -11.436, 9.78], [-3.912, -4.547, 9.945], [-3.96, -8.721, 9.912], [-7.944, -8.045, 10.036], [-7.893, -3.971, 10.08], [-3.879, -0.239, 10.097], [-5.81, -2.147, 11.272], [-9.869, -11.17, 11.495], [-7.315, -10.029, 11.558], [-3.264, -2.992, 11.776], [-7.896, -6.0, 11.621], [-0.122, -0.739, 11.909], [-4.112, -7.393, 11.946], [-5.355, -5.086, 12.23], [-9.446, -8.19, 12.397], [-4.698, -10.121, 12.432], [-8.75, -3.267, 12.549], [-4.589, -0.674, 13.324], [-6.449, -7.867, 13.327], [-1.933, -0.604, 13.756], [-2.616, -5.448, 13.399], [-6.423, -3.258, 13.912], [-10.476, -10.078, 14.042], [-7.677, -10.344, 14.368], [-7.197, -0.65, 14.547], [-3.672, -2.943, 14.508], [-7.891, -5.704, 14.392], [-3.856, -7.735, 14.611], [-0.837, -3.048, 15.417], [-5.147, -5.332, 15.258], [-4.872, -10.344, 15.423], [-9.152, -8.029, 15.369], [-4.735, -0.612, 15.939], [-6.383, -7.918, 16.336], [-2.343, -5.42, 16.33], [-6.237, -3.043, 16.607], [-1.957, -0.676, 16.618], [-10.228, -10.305, 16.739], [-7.645, -5.455, 17.165], [-3.512, -2.992, 17.393], [-7.367, -0.667, 17.556], [-7.461, -10.364, 17.348], [-3.621, -7.877, 17.39], [-4.8, -10.284, 18.478], [-8.889, -7.892, 18.299], [-4.904, -5.484, 18.191], [-0.826, -3.064, 18.413], [-4.665, -0.646, 18.668], [-6.143, -7.867, 19.17], [-2.266, -5.492, 19.149], [-6.111, -3.078, 19.334], [-1.97, -0.642, 19.491], [-10.081, -10.299, 19.524], [-7.33, -0.665, 20.396], [-7.358, -10.252, 20.319], [-3.432, -7.936, 20.243], [-7.567, -5.491, 19.96], [-3.398, -3.055, 20.288]]}, "structure_relaxed_in_r2scan": {"lattice_angstrom": [[-8.027, 0.0, 0.0], [-4.013, -12.04, 0.0], [0.93, 4.549, 36.567]], "species": ["Zn", "Zn", "Zn", "Zn", "Zn", "Zr", "Zr", "Zr", "Zr", "Zr", "Zn", "Zn", "Zn", "Zn", "Zn", "Zr", "Zr", "Zr", "Ge", "Ge", "Zr", "Ge", "Zr", "Ge", "Ge", "Ge", "Zr", "Ge", "Ge", "Zr", "Ge", "Ge", "Ge", "Ge", "Ge", "Ge", "Ge", "Ge", "Ge", "Ge", "Ge", "Ge", "Ge", "Ge", "Ge", "Ge", "Ge", "Ge", "Ge", "Ge", "Ge", "Ge", "Ge", "Ge", "Ge", "Ge", "Ge", "Ge", "Ge", "Ge", "Ge", "Ge", "Ge", "Ge", "Ge", "Ge", "Ge", "Ge", "Ge", "Ge", "Ge", "Ge", "Ge", "Ge", "Ge", "Ge", "Ge", "Ge", "Ge", "Ge", "Ge", "Ge", "Ge", "Ge", "Ge", "Ge", "Ge", "Ge", "Ge", "Ge", "Ge", "Ge", "Ge", "Ge", "Ge", "Ge", "Ge", "Ge", "Ge", "Ge", "Ge", "Ge", "Ge", "Ge", "Ge", "Ge", "Ge", "Ge", "Ge", "Ge", "Ge", "Ge", "Ge", "Ge", "Ge", "Ge", "Ge", "Zr", "Zr", "Ge", "Ge", "Ge", "Ge", "Ge", "Zr", "Zr", "Zr", "Zr", "Ge", "Zn", "Zn", "Zn", "Zn", "Zn", "Zr", "Zr", "Zr", "Zr", "Zr", "Zn", "Zn", "Zn", "Zn", "Zn", "Zr", "Zr", "Zr", "Zr", "Zr", "Zn", "Zn", "Zn", "Zn", "Zn", "Zr", "Zr", "Zr", "Zr", "Zr", "Zn", "Zn", "Zn", "Zn", "Zn", "Zr", "Zr", "Zr", "Zr", "Zr"], "cartesian_positions_angstrom": [[-5.85, -10.035, -15.493], [-9.656, -7.74, -15.162], [-5.675, -0.309, -15.228], [-1.586, -2.859, -15.015], [-5.602, -5.168, -14.93], [-3.202, -10.044, -14.552], [-6.953, -7.658, -14.433], [-2.969, -0.372, -14.503], [-6.833, -2.72, -14.24], [-2.845, -5.316, -14.29], [-8.461, -10.029, -13.851], [-8.014, -5.247, -13.374], [-3.988, -2.783, -13.407], [-4.304, -7.603, -13.297], [-0.332, -0.458, -13.328], [-6.068, -10.041, -12.329], [-9.414, -7.932, -12.045], [-5.408, -0.088, -12.062], [-6.574, -7.336, -11.788], [-2.587, -0.711, -11.838], [-5.618, -4.426, -11.659], [-3.305, -10.027, -11.82], [-1.589, -3.59, -11.677], [-7.272, -2.133, -11.618], [-3.253, -5.867, -11.63], [-8.399, -10.033, -10.387], [-4.259, -7.989, -10.144], [-8.638, -5.869, -10.233], [-4.654, -2.137, -10.215], [-0.27, -0.033, -10.162], [-2.299, -1.977, -9.509], [-6.293, -6.05, -9.486], [-6.122, -10.032, -9.518], [-5.661, 0.146, -9.147], [-9.66, -8.176, -9.148], [-1.803, -4.271, -8.598], [-5.817, -3.75, -8.583], [-6.05, -8.059, -8.004], [-2.037, 0.027, -8.01], [-7.776, -0.009, -7.155], [-3.762, -8.017, -7.154], [-7.889, -3.932, -7.151], [-3.867, -4.091, -7.151], [-8.264, -8.005, -7.069], [-4.251, -0.02, -7.071], [-8.033, -5.956, -5.697], [-8.005, -1.978, -5.682], [-3.991, -6.048, -5.683], [-4.019, -2.069, -5.696], [-8.083, -10.033, -5.668], [-3.973, -10.032, -5.724], [-6.02, -10.033, -4.257], [-6.02, -6.02, -4.257], [-10.033, -10.033, -4.257], [-2.007, -6.02, -4.257], [-2.007, -2.007, -4.257], [-6.02, -2.007, -4.257], [-6.02, -8.027, -2.838], [-6.02, -4.013, -2.838], [-10.033, -8.027, -2.838], [-2.007, -4.013, -2.838], [-2.007, 0.0, -2.838], [-6.02, 0.0, -2.838], [-4.013, -12.04, -1.419], [-4.013, -8.027, -1.419], [-8.027, -12.04, -1.419], [-8.027, -8.027, -1.419], [-8.027, -4.013, -1.419], [-4.013, -4.013, -1.419], [-4.013, -10.033, 0.0], [-4.013, -6.02, 0.0], [-8.027, -10.033, 0.0], [-8.027, -6.02, 0.0], [-8.027, -2.007, 0.0], [-4.013, -2.007, 0.0], [-6.02, -2.007, 1.419], [-10.033, -10.033, 1.419], [-2.007, -2.007, 1.419], [-6.02, -10.033, 1.419], [-6.02, -6.02, 1.419], [-2.007, -6.02, 1.419], [-6.02, 0.0, 2.838], [-10.033, -8.027, 2.838], [-2.007, 0.0, 2.838], [-6.02, -8.027, 2.838], [-6.02, -4.013, 2.838], [-2.007, -4.013, 2.838], [-4.013, -4.013, 4.257], [-8.027, -12.04, 4.257], [-8.027, -4.013, 4.257], [-4.013, -12.04, 4.257], [-4.013, -8.027, 4.257], [-8.027, -8.027, 4.257], [-4.016, -1.998, 5.713], [-8.048, -10.03, 5.622], [-8.019, -2.005, 5.683], [-4.045, -10.028, 5.694], [-3.99, -6.026, 5.686], [-8.018, -6.034, 5.689], [-6.107, -10.009, 7.078], [-1.98, -2.07, 7.123], [-10.012, -10.032, 7.053], [-5.998, -6.003, 7.106], [-6.039, -1.956, 7.156], [-10.015, -6.054, 7.127], [-2.071, -0.014, 8.465], [-5.968, 0.097, 8.584], [-6.004, -8.009, 8.539], [-1.896, -4.086, 8.584], [-5.925, -3.986, 8.558], [-9.994, -8.097, 8.561], [-4.154, -11.368, 9.83], [-3.923, -4.513, 9.949], [-4.015, -8.68, 9.879], [-7.966, -8.039, 10.024], [-7.867, -3.988, 10.08], [-3.897, -0.281, 10.08], [-5.788, -2.157, 11.339], [-9.847, -11.166, 11.484], [-7.271, -10.058, 11.52], [-3.233, -2.989, 11.799], [-7.918, -5.987, 11.664], [-0.083, -0.75, 11.904], [-4.124, -7.411, 11.953], [-5.324, -5.087, 12.241], [-9.426, -8.212, 12.401], [-4.674, -10.102, 12.451], [-8.71, -3.286, 12.558], [-4.544, -0.626, 13.352], [-6.426, -7.862, 13.308], [-1.913, -0.607, 13.728], [-2.611, -5.416, 13.42], [-6.458, -3.343, 13.97], [-10.466, -10.062, 14.074], [-7.651, -10.284, 14.318], [-7.15, -0.671, 14.468], [-3.727, -2.947, 14.497], [-7.918, -5.758, 14.409], [-3.844, -7.715, 14.6], [-0.827, -3.067, 15.421], [-5.191, -5.34, 15.272], [-4.839, -10.354, 15.419], [-9.165, -8.07, 15.439], [-4.726, -0.578, 15.926], [-6.344, -7.938, 16.378], [-2.327, -5.423, 16.357], [-6.254, -3.005, 16.634], [-1.944, -0.676, 16.594], [-10.263, -10.325, 16.764], [-7.617, -5.461, 17.187], [-3.507, -2.988, 17.395], [-7.398, -0.664, 17.548], [-7.492, -10.397, 17.322], [-3.591, -7.872, 17.413], [-4.823, -10.266, 18.494], [-8.875, -7.9, 18.341], [-4.88, -5.465, 18.202], [-0.846, -3.089, 18.443], [-4.682, -0.665, 18.663], [-6.121, -7.821, 19.218], [-2.275, -5.525, 19.178], [-6.114, -3.114, 19.378], [-2.004, -0.663, 19.462], [-10.101, -10.302, 19.529], [-7.342, -0.69, 20.334], [-7.357, -10.239, 20.275], [-3.454, -7.95, 20.295], [-7.582, -5.494, 20.002], [-3.431, -3.062, 20.317]]}}, {"contact_face": "(110)", "contact_strains_percent": [4.6, -1.4], "area_angstrom2": 96.6, "formula": "Ge100Zn31Zr38", "electron_barrier_eV": 0.54, "hole_barrier_eV": 0.11, "interface_energy_J_per_m2": 0.05, "rough_electron_barriers_at_the_semiconductors_upper_and_lower_faces_from_the_field_in_its_middle_eV": [0.7, 0.39], "k_mesh": [6, 2, 1], "largest_force_eV_per_angstrom": 0.087, "relaxation_settled": true, "thickest_mixed_layer_angstrom": 3.1, "contact_atoms": 69, "contact_atoms_over_3.6_angstrom_from_the_semiconductors": 30, "structure_from_the_learned_potential": {"lattice_angstrom": [[4.013, 4.013, 0.0], [-12.04, 12.04, 0.0], [1.582, -0.012, 36.475]], "species": ["Zr", "Zr", "Zr", "Zn", "Zn", "Zr", "Zr", "Zn", "Zn", "Zn", "Zn", "Zr", "Ge", "Ge", "Ge", "Zn", "Zr", "Ge", "Zn", "Zr", "Zr", "Zr", "Zr", "Zn", "Zr", "Ge", "Ge", "Ge", "Ge", "Ge", "Ge", "Zr", "Ge", "Ge", "Ge", "Ge", "Ge", "Ge", "Ge", "Ge", "Ge", "Ge", "Ge", "Ge", "Ge", "Ge", "Ge", "Ge", "Ge", "Ge", "Ge", "Ge", "Ge", "Ge", "Ge", "Ge", "Ge", "Ge", "Ge", "Ge", "Ge", "Ge", "Ge", "Ge", "Ge", "Ge", "Ge", "Ge", "Ge", "Ge", "Ge", "Ge", "Ge", "Ge", "Ge", "Ge", "Ge", "Ge", "Ge", "Ge", "Ge", "Ge", "Ge", "Ge", "Ge", "Ge", "Ge", "Ge", "Ge", "Ge", "Ge", "Ge", "Ge", "Ge", "Ge", "Ge", "Ge", "Ge", "Ge", "Ge", "Ge", "Ge", "Ge", "Ge", "Ge", "Ge", "Ge", "Ge", "Ge", "Ge", "Ge", "Ge", "Ge", "Ge", "Zr", "Ge", "Ge", "Ge", "Ge", "Zr", "Zr", "Zr", "Zr", "Ge", "Zr", "Ge", "Zr", "Zn", "Ge", "Zn", "Zn", "Ge", "Zn", "Zr", "Zr", "Zr", "Zn", "Zn", "Zn", "Zr", "Zr", "Zn", "Zr", "Zn", "Zn", "Zr", "Zn", "Zr", "Zn", "Zr", "Zn", "Zr", "Zn", "Zr", "Zn", "Zr", "Zn", "Zr", "Zn", "Zr", "Zn", "Zr", "Zn", "Zr", "Zn", "Zr", "Zn", "Zr", "Zn"], "cartesian_positions_angstrom": [[-0.106, 7.7, -14.566], [-9.52, 14.504, -14.493], [-9.727, 10.115, -14.508], [-4.222, 11.73, -14.322], [-5.398, 6.84, -14.235], [-6.234, 9.719, -14.349], [-1.048, 2.799, -14.412], [-1.899, 5.542, -14.186], [-11.445, 12.443, -14.319], [-7.82, 12.186, -14.176], [0.935, 4.887, -14.091], [-3.157, 8.536, -14.108], [-7.591, 14.409, -12.602], [0.774, 2.558, -12.442], [-4.379, 10.261, -12.357], [1.04, 6.688, -12.283], [-3.906, 5.662, -12.161], [-8.018, 10.196, -12.276], [-1.425, 7.077, -12.137], [-6.312, 8.095, -11.643], [-6.047, 12.248, -11.563], [-9.609, 12.376, -11.624], [2.85, 4.36, -11.473], [-3.316, 8.358, -11.184], [-0.962, 4.243, -11.104], [-7.44, 14.342, -10.147], [0.879, 2.113, -9.996], [-5.394, 5.93, -9.879], [1.024, 6.04, -9.948], [-2.635, 6.073, -9.771], [-4.94, 9.982, -9.805], [-8.142, 10.134, -9.577], [-5.991, 12.101, -8.742], [-10.0, 12.099, -8.719], [-6.098, 7.995, -8.639], [1.992, 4.036, -8.692], [-2.075, 3.924, -8.497], [-2.058, 8.043, -8.418], [-7.99, 12.062, -7.178], [-4.064, 12.062, -7.146], [-12.01, 12.042, -7.21], [0.018, 3.978, -7.126], [-4.114, 8.11, -7.09], [-0.03, 7.991, -7.018], [-8.018, 10.064, -5.702], [-8.012, 14.072, -5.722], [-4.024, 6.058, -5.685], [-4.029, 10.084, -5.667], [0.01, 1.968, -5.698], [-0.002, 5.966, -5.659], [-2.007, 10.033, -4.257], [-6.02, 10.033, -4.257], [2.007, 6.02, -4.257], [-2.007, 6.02, -4.257], [-6.02, 14.047, -4.257], [2.007, 2.007, -4.257], [-6.02, 8.027, -2.838], [-6.02, 12.04, -2.838], [-2.007, 4.013, -2.838], [-2.007, 8.027, -2.838], [-10.033, 12.04, -2.838], [2.007, 4.013, -2.838], [0.0, 8.027, -1.419], [-4.013, 8.027, -1.419], [4.013, 4.013, -1.419], [0.0, 4.013, -1.419], [-4.013, 12.04, -1.419], [-8.027, 12.04, -1.419], [-4.013, 6.02, 0.0], [-4.013, 10.033, 0.0], [0.0, 2.007, 0.0], [0.0, 6.02, 0.0], [-8.027, 10.033, 0.0], [-8.027, 14.047, 0.0], [2.007, 6.02, 1.419], [-2.007, 6.02, 1.419], [-6.02, 14.047, 1.419], [2.007, 2.007, 1.419], [-2.007, 10.033, 1.419], [-6.02, 10.033, 1.419], [-2.007, 4.013, 2.838], [-2.007, 8.027, 2.838], [-10.033, 12.04, 2.838], [2.007, 4.013, 2.838], [-6.02, 8.027, 2.838], [-6.02, 12.04, 2.838], [4.013, 4.013, 4.257], [0.0, 4.013, 4.257], [-4.013, 12.04, 4.257], [-8.027, 12.04, 4.257], [0.0, 8.027, 4.257], [-4.013, 8.027, 4.257], [0.003, 2.008, 5.674], [-0.004, 5.99, 5.654], [-7.989, 10.047, 5.779], [-8.033, 14.033, 5.7], [-4.094, 6.047, 5.617], [-4.02, 10.042, 5.707], [-2.092, 5.986, 6.948], [-10.051, 14.012, 7.141], [2.009, 6.002, 7.078], [-6.018, 6.122, 7.139], [-10.08, 10.056, 7.189], [-5.924, 10.11, 7.27], [-1.621, 7.994, 8.252], [-2.347, 4.012, 8.438], [1.965, 3.984, 8.535], [-10.083, 12.082, 8.633], [-5.901, 8.084, 8.779], [-5.878, 12.174, 8.795], [-0.181, 4.584, 9.554], [-3.388, 8.015, 9.917], [-7.905, 9.552, 10.046], [3.666, 4.428, 10.306], [-0.143, 7.216, 10.442], [-8.043, 13.446, 11.105], [-1.266, 2.742, 10.845], [-3.816, 5.839, 11.006], [-3.829, 10.195, 11.074], [-9.9, 11.315, 11.177], [-6.179, 11.525, 11.47], [-5.793, 8.108, 11.642], [1.086, 4.448, 12.021], [-10.202, 13.836, 12.604], [-2.048, 8.715, 12.634], [-8.193, 9.453, 12.567], [-2.134, 4.493, 12.854], [-8.197, 15.489, 12.834], [-0.262, 6.62, 13.131], [-0.623, 2.042, 13.161], [-8.348, 12.022, 13.436], [-3.989, 6.687, 13.358], [-4.005, 11.015, 13.502], [-6.158, 13.624, 14.532], [-6.604, 10.006, 14.763], [-11.001, 12.776, 15.086], [-3.771, 8.89, 15.055], [-0.387, 3.65, 15.076], [-4.074, 4.437, 15.131], [1.426, 5.847, 15.173], [-5.75, 6.855, 15.35], [2.65, 3.137, 15.025], [-2.053, 6.434, 15.303], [-4.4, 11.721, 15.804], [-8.392, 12.023, 15.832], [-4.952, 9.294, 17.508], [-2.932, 11.253, 17.785], [-1.738, 8.538, 17.51], [-3.774, 6.562, 17.561], [-8.38, 9.86, 17.584], [-6.379, 11.874, 17.273], [1.034, 3.279, 17.411], [3.094, 5.256, 17.372], [-7.798, 14.491, 17.371], [-9.909, 12.595, 17.717], [-2.304, 3.977, 17.446], [-0.294, 5.976, 17.519], [-5.334, 6.822, 19.898], [-3.29, 8.803, 19.865], [-2.002, 6.159, 19.932], [-0.081, 8.182, 19.705], [-4.703, 11.69, 19.863], [-6.5, 9.508, 19.819], [0.416, 0.692, 19.811], [2.437, 2.661, 19.734], [-7.964, 12.25, 19.76], [-6.063, 14.339, 19.808], [1.259, 5.388, 19.8], [-0.752, 3.4, 19.656]]}, "structure_relaxed_in_r2scan": {"lattice_angstrom": [[4.013, 4.013, 0.0], [-12.04, 12.04, 0.0], [1.576, 0.056, 36.431]], "species": ["Zr", "Zr", "Zr", "Zn", "Zn", "Zr", "Zr", "Zn", "Zn", "Zn", "Zn", "Zr", "Ge", "Ge", "Ge", "Zn", "Zr", "Ge", "Zn", "Zr", "Zr", "Zr", "Zr", "Zn", "Zr", "Ge", "Ge", "Ge", "Ge", "Ge", "Ge", "Zr", "Ge", "Ge", "Ge", "Ge", "Ge", "Ge", "Ge", "Ge", "Ge", "Ge", "Ge", "Ge", "Ge", "Ge", "Ge", "Ge", "Ge", "Ge", "Ge", "Ge", "Ge", "Ge", "Ge", "Ge", "Ge", "Ge", "Ge", "Ge", "Ge", "Ge", "Ge", "Ge", "Ge", "Ge", "Ge", "Ge", "Ge", "Ge", "Ge", "Ge", "Ge", "Ge", "Ge", "Ge", "Ge", "Ge", "Ge", "Ge", "Ge", "Ge", "Ge", "Ge", "Ge", "Ge", "Ge", "Ge", "Ge", "Ge", "Ge", "Ge", "Ge", "Ge", "Ge", "Ge", "Ge", "Ge", "Ge", "Ge", "Ge", "Ge", "Ge", "Ge", "Ge", "Ge", "Ge", "Ge", "Ge", "Ge", "Ge", "Ge", "Ge", "Ge", "Zr", "Ge", "Ge", "Ge", "Ge", "Zr", "Zr", "Zr", "Zr", "Ge", "Zr", "Ge", "Zr", "Zn", "Ge", "Zn", "Zn", "Ge", "Zn", "Zr", "Zr", "Zr", "Zn", "Zn", "Zn", "Zr", "Zr", "Zn", "Zr", "Zn", "Zn", "Zr", "Zn", "Zr", "Zn", "Zr", "Zn", "Zr", "Zn", "Zr", "Zn", "Zr", "Zn", "Zr", "Zn", "Zr", "Zn", "Zr", "Zn", "Zr", "Zn", "Zr", "Zn", "Zr", "Zn"], "cartesian_positions_angstrom": [[-0.127, 7.607, -14.492], [-9.52, 14.467, -14.459], [-9.7, 10.009, -14.441], [-4.118, 11.641, -14.254], [-5.338, 6.882, -14.256], [-6.213, 9.718, -14.32], [-1.049, 2.716, -14.422], [-1.805, 5.425, -14.08], [-11.41, 12.358, -14.39], [-7.839, 12.128, -14.136], [0.908, 4.831, -13.976], [-3.076, 8.604, -13.975], [-7.608, 14.318, -12.574], [0.744, 2.368, -12.431], [-4.424, 10.229, -12.257], [1.122, 6.653, -12.237], [-3.858, 5.703, -12.201], [-7.989, 10.174, -12.213], [-1.354, 7.104, -12.054], [-6.296, 8.076, -11.619], [-6.032, 12.235, -11.509], [-9.668, 12.262, -11.577], [2.745, 4.248, -11.453], [-3.283, 8.371, -11.066], [-0.883, 4.258, -11.142], [-7.579, 14.274, -10.093], [0.771, 2.113, -9.954], [-5.29, 5.889, -9.886], [1.042, 6.038, -9.928], [-2.593, 6.058, -9.758], [-4.88, 10.022, -9.701], [-8.14, 10.15, -9.482], [-6.015, 12.135, -8.702], [-10.075, 12.09, -8.741], [-6.141, 7.956, -8.687], [1.984, 4.035, -8.676], [-2.072, 3.914, -8.488], [-2.071, 8.05, -8.401], [-8.052, 12.088, -7.158], [-4.076, 12.045, -7.104], [-12.032, 12.056, -7.178], [0.003, 3.985, -7.12], [-4.15, 8.094, -7.1], [-0.032, 7.996, -7.016], [-8.019, 10.075, -5.698], [-8.01, 14.092, -5.706], [-4.028, 6.054, -5.681], [-4.037, 10.056, -5.652], [0.01, 1.984, -5.686], [-0.002, 5.968, -5.654], [-2.007, 10.033, -4.257], [-6.02, 10.033, -4.257], [2.007, 6.02, -4.257], [-2.007, 6.02, -4.257], [-6.02, 14.047, -4.257], [2.007, 2.007, -4.257], [-6.02, 8.027, -2.838], [-6.02, 12.04, -2.838], [-2.007, 4.013, -2.838], [-2.007, 8.027, -2.838], [-10.033, 12.04, -2.838], [2.007, 4.013, -2.838], [0.0, 8.027, -1.419], [-4.013, 8.027, -1.419], [4.013, 4.013, -1.419], [0.0, 4.013, -1.419], [-4.013, 12.04, -1.419], [-8.027, 12.04, -1.419], [-4.013, 6.02, 0.0], [-4.013, 10.033, 0.0], [0.0, 2.007, 0.0], [0.0, 6.02, 0.0], [-8.027, 10.033, 0.0], [-8.027, 14.047, 0.0], [2.007, 6.02, 1.419], [-2.007, 6.02, 1.419], [-6.02, 14.047, 1.419], [2.007, 2.007, 1.419], [-2.007, 10.033, 1.419], [-6.02, 10.033, 1.419], [-2.007, 4.013, 2.838], [-2.007, 8.027, 2.838], [-10.033, 12.04, 2.838], [2.007, 4.013, 2.838], [-6.02, 8.027, 2.838], [-6.02, 12.04, 2.838], [4.013, 4.013, 4.257], [0.0, 4.013, 4.257], [-4.013, 12.04, 4.257], [-8.027, 12.04, 4.257], [0.0, 8.027, 4.257], [-4.013, 8.027, 4.257], [0.022, 2.003, 5.672], [0.0, 5.992, 5.645], [-7.998, 10.044, 5.767], [-8.006, 14.033, 5.692], [-4.1, 6.048, 5.609], [-4.015, 10.041, 5.684], [-2.093, 6.011, 6.928], [-10.018, 14.006, 7.134], [2.016, 6.031, 7.059], [-6.037, 6.161, 7.13], [-10.068, 10.027, 7.202], [-5.922, 10.13, 7.222], [-1.682, 8.032, 8.237], [-2.372, 4.046, 8.403], [2.021, 4.001, 8.52], [-9.978, 12.066, 8.643], [-5.937, 8.14, 8.763], [-5.884, 12.117, 8.788], [-0.166, 4.599, 9.476], [-3.416, 8.014, 9.944], [-7.888, 9.699, 9.987], [3.712, 4.518, 10.273], [-0.189, 7.25, 10.364], [-8.059, 13.456, 11.251], [-1.324, 2.791, 10.778], [-3.849, 5.861, 11.037], [-3.831, 10.215, 11.112], [-9.943, 11.326, 11.209], [-6.118, 11.622, 11.471], [-5.809, 8.126, 11.647], [1.076, 4.486, 11.878], [-10.206, 13.897, 12.65], [-2.02, 8.723, 12.593], [-8.165, 9.501, 12.54], [-2.124, 4.56, 12.821], [-8.279, 15.647, 12.799], [-0.248, 6.629, 13.059], [-0.614, 2.157, 13.082], [-8.302, 11.983, 13.428], [-3.979, 6.678, 13.368], [-3.898, 11.02, 13.493], [-6.175, 13.718, 14.517], [-6.636, 9.872, 14.816], [-11.103, 12.816, 15.067], [-3.785, 8.85, 14.967], [-0.559, 3.613, 15.142], [-4.029, 4.378, 15.073], [1.44, 5.637, 15.017], [-5.745, 6.79, 15.373], [2.885, 2.794, 15.015], [-1.995, 6.413, 15.286], [-4.442, 11.701, 15.723], [-8.436, 11.995, 15.792], [-4.82, 9.356, 17.484], [-2.9, 11.428, 17.731], [-1.716, 8.516, 17.461], [-3.69, 6.5, 17.617], [-8.434, 9.822, 17.519], [-6.398, 11.796, 17.213], [1.081, 3.229, 17.388], [3.049, 5.295, 17.375], [-7.736, 14.458, 17.384], [-9.876, 12.578, 17.709], [-2.449, 3.845, 17.406], [-0.336, 5.776, 17.498], [-5.384, 6.807, 19.871], [-3.275, 8.734, 19.888], [-1.849, 6.212, 19.998], [-0.025, 8.301, 19.707], [-4.724, 11.697, 19.859], [-6.503, 9.475, 19.758], [0.396, 0.694, 19.787], [2.45, 2.619, 19.731], [-7.951, 12.2, 19.745], [-6.057, 14.333, 19.835], [1.336, 5.4, 19.822], [-0.744, 3.464, 19.596]]}}, {"contact_face": "(110)", "contact_strains_percent": [6.3, -2.9], "area_angstrom2": 80.5, "formula": "Ge85Zn27Zr32", "electron_barrier_eV": 0.66, "hole_barrier_eV": -0.01, "interface_energy_J_per_m2": 0.09, "k_mesh": [6, 2, 1], "largest_force_eV_per_angstrom": 0.072, "relaxation_settled": true, "thickest_mixed_layer_angstrom": 2.9, "contact_atoms": 59, "contact_atoms_over_3.6_angstrom_from_the_semiconductors": 28, "structure_from_the_learned_potential": {"lattice_angstrom": [[4.013, 4.013, 0.0], [-12.04, 8.027, 0.0], [3.647, -0.298, 37.64]], "species": ["Zn", "Zr", "Zn", "Zr", "Zr", "Zn", "Zn", "Zr", "Zn", "Zr", "Ge", "Zn", "Ge", "Zn", "Zr", "Zr", "Zn", "Zn", "Zr", "Zr", "Ge", "Zr", "Ge", "Ge", "Zr", "Ge", "Ge", "Ge", "Ge", "Ge", "Ge", "Ge", "Ge", "Ge", "Ge", "Ge", "Ge", "Ge", "Ge", "Ge", "Ge", "Ge", "Ge", "Ge", "Ge", "Ge", "Ge", "Ge", "Ge", "Ge", "Ge", "Ge", "Ge", "Ge", "Ge", "Ge", "Ge", "Ge", "Ge", "Ge", "Ge", "Ge", "Ge", "Ge", "Ge", "Ge", "Ge", "Ge", "Ge", "Ge", "Ge", "Ge", "Ge", "Ge", "Ge", "Ge", "Ge", "Ge", "Ge", "Ge", "Ge", "Ge", "Ge", "Ge", "Ge", "Ge", "Ge", "Ge", "Ge", "Ge", "Ge", "Ge", "Ge", "Ge", "Ge", "Ge", "Ge", "Ge", "Zr", "Ge", "Zr", "Ge", "Ge", "Ge", "Zr", "Zr", "Zr", "Ge", "Zn", "Ge", "Ge", "Zn", "Zr", "Zn", "Zn", "Zr", "Zn", "Zn", "Zr", "Zn", "Zr", "Zr", "Zr", "Zn", "Zr", "Zn", "Zr", "Zn", "Zr", "Zn", "Zr", "Zn", "Zr", "Zn", "Zr", "Zn", "Zr", "Zn", "Zr", "Zn", "Zr", "Zn", "Zr", "Zn"], "cartesian_positions_angstrom": [[1.605, 2.346, -15.525], [-2.587, 5.668, -15.564], [-1.529, 2.955, -15.542], [-9.058, 7.184, -15.203], [-5.729, 6.655, -15.186], [-4.611, 3.699, -15.154], [-3.524, 8.553, -15.057], [-0.169, 0.216, -15.183], [-7.157, 9.315, -15.012], [0.554, 4.93, -15.062], [-3.599, 6.583, -13.22], [-0.032, 2.643, -13.459], [-6.85, 11.263, -13.032], [-1.045, 6.013, -13.055], [-9.44, 9.785, -13.053], [-2.632, 3.655, -12.983], [-7.626, 7.174, -12.794], [2.293, 4.75, -12.804], [-5.289, 8.76, -12.724], [-5.741, 4.877, -12.602], [-7.548, 9.566, -11.21], [0.092, 4.238, -11.017], [-4.333, 3.132, -10.863], [-7.639, 5.375, -10.713], [-2.866, 6.155, -10.618], [-1.872, 2.247, -10.404], [1.968, 1.966, -10.305], [-5.527, 6.015, -9.659], [-5.758, 9.912, -9.629], [2.009, 4.068, -8.811], [-2.017, 4.262, -8.701], [-9.991, 8.136, -8.61], [-2.028, 7.852, -8.498], [-5.968, 7.95, -8.237], [0.002, 4.059, -7.242], [3.983, 4.065, -7.244], [-3.969, 3.942, -7.146], [-8.075, 8.051, -7.038], [-3.929, 8.01, -6.938], [-0.008, 2.048, -5.756], [-8.034, 6.038, -5.626], [-8.04, 10.101, -5.706], [0.025, 5.993, -5.693], [-4.001, 5.943, -5.661], [-6.02, 10.033, -4.257], [-2.007, 6.02, -4.257], [-6.02, 6.02, -4.257], [2.007, 2.007, -4.257], [-2.007, 2.007, -4.257], [-10.033, 8.027, -2.838], [-2.007, 8.027, -2.838], [-6.02, 8.027, -2.838], [2.007, 4.013, -2.838], [-2.007, 4.013, -2.838], [-4.013, 8.027, -1.419], [0.0, 4.013, -1.419], [-4.013, 4.013, -1.419], [-8.027, 8.027, -1.419], [4.013, 4.013, -1.419], [-8.027, 6.02, 0.0], [0.0, 6.02, 0.0], [-4.013, 6.02, 0.0], [-8.027, 10.033, 0.0], [0.0, 2.007, 0.0], [-2.007, 6.02, 1.419], [2.007, 2.007, 1.419], [-2.007, 2.007, 1.419], [-6.02, 6.02, 1.419], [-6.02, 10.033, 1.419], [-2.007, 8.027, 2.838], [2.007, 4.013, 2.838], [-2.007, 4.013, 2.838], [-6.02, 8.027, 2.838], [-10.033, 8.027, 2.838], [0.0, 4.013, 4.257], [-8.027, 8.027, 4.257], [4.013, 4.013, 4.257], [-4.013, 4.013, 4.257], [-4.013, 8.027, 4.257], [-0.041, 6.033, 5.703], [-8.019, 10.033, 5.65], [0.014, 2.004, 5.663], [-4.018, 6.007, 5.709], [-7.997, 6.02, 5.7], [-1.99, 2.02, 7.06], [-6.042, 9.939, 7.072], [2.026, 2.058, 7.077], [-6.005, 5.983, 7.163], [-2.031, 6.084, 7.187], [-10.169, 8.004, 8.389], [-1.867, 3.986, 8.506], [-6.007, 7.989, 8.61], [1.975, 4.075, 8.556], [-2.235, 8.077, 8.744], [-3.948, 3.966, 9.747], [-8.204, 7.604, 9.863], [-0.013, 0.149, 10.062], [0.022, 3.88, 10.117], [-9.86, 9.935, 10.486], [-6.968, 9.837, 10.829], [-4.369, 8.701, 10.784], [-6.168, 6.37, 11.118], [-3.569, 5.999, 11.041], [-0.08, 6.278, 11.49], [-8.117, 7.901, 12.751], [-11.994, 7.893, 12.794], [0.358, 4.059, 12.869], [-4.288, 4.772, 13.284], [-6.104, 9.854, 13.223], [-7.354, 5.193, 13.315], [-1.623, 2.005, 13.077], [-9.97, 9.908, 13.269], [-2.195, 6.651, 13.284], [-5.296, 7.267, 13.468], [-10.088, 7.857, 15.1], [-2.893, 3.356, 15.138], [2.19, 4.328, 15.213], [-0.676, 5.161, 15.39], [-8.153, 9.927, 15.46], [-7.042, 7.235, 15.459], [-5.895, 4.475, 15.669], [-4.961, 9.143, 15.624], [0.225, 2.266, 15.368], [-3.89, 6.362, 15.52], [-5.49, 6.719, 17.887], [-3.466, 8.704, 18.024], [-2.256, 5.991, 17.672], [-4.14, 3.863, 17.794], [-8.713, 7.529, 17.727], [-6.604, 9.461, 17.835], [-11.858, 8.273, 17.606], [-10.015, 10.403, 17.539], [1.033, 5.148, 17.753], [-1.201, 3.293, 17.546], [-5.699, 4.531, 20.233], [-3.71, 6.578, 20.098], [-2.517, 3.796, 20.093], [-0.616, 5.844, 19.942], [-5.024, 9.282, 20.227], [-7.083, 7.29, 20.136], [-8.434, 9.956, 19.815], [-10.42, 7.961, 20.127], [0.393, 2.76, 19.907], [2.675, 4.612, 20.017]]}, "structure_relaxed_in_r2scan": {"lattice_angstrom": [[4.013, 4.013, 0.0], [-12.04, 8.027, 0.0], [3.539, -0.332, 37.638]], "species": ["Zn", "Zr", "Zn", "Zr", "Zr", "Zn", "Zn", "Zr", "Zn", "Zr", "Ge", "Zn", "Ge", "Zn", "Zr", "Zr", "Zn", "Zn", "Zr", "Zr", "Ge", "Zr", "Ge", "Ge", "Zr", "Ge", "Ge", "Ge", "Ge", "Ge", "Ge", "Ge", "Ge", "Ge", "Ge", "Ge", "Ge", "Ge", "Ge", "Ge", "Ge", "Ge", "Ge", "Ge", "Ge", "Ge", "Ge", "Ge", "Ge", "Ge", "Ge", "Ge", "Ge", "Ge", "Ge", "Ge", "Ge", "Ge", "Ge", "Ge", "Ge", "Ge", "Ge", "Ge", "Ge", "Ge", "Ge", "Ge", "Ge", "Ge", "Ge", "Ge", "Ge", "Ge", "Ge", "Ge", "Ge", "Ge", "Ge", "Ge", "Ge", "Ge", "Ge", "Ge", "Ge", "Ge", "Ge", "Ge", "Ge", "Ge", "Ge", "Ge", "Ge", "Ge", "Ge", "Ge", "Ge", "Ge", "Zr", "Ge", "Zr", "Ge", "Ge", "Ge", "Zr", "Zr", "Zr", "Ge", "Zn", "Ge", "Ge", "Zn", "Zr", "Zn", "Zn", "Zr", "Zn", "Zn", "Zr", "Zn", "Zr", "Zr", "Zr", "Zn", "Zr", "Zn", "Zr", "Zn", "Zr", "Zn", "Zr", "Zn", "Zr", "Zn", "Zr", "Zn", "Zr", "Zn", "Zr", "Zn", "Zr", "Zn", "Zr", "Zn"], "cartesian_positions_angstrom": [[1.604, 2.274, -15.6], [-2.552, 5.636, -15.589], [-1.511, 2.944, -15.59], [-9.048, 7.197, -15.215], [-5.714, 6.622, -15.184], [-4.6, 3.674, -15.124], [-3.48, 8.508, -14.999], [-0.163, 0.162, -15.123], [-7.101, 9.256, -14.963], [0.624, 4.871, -15.01], [-3.562, 6.544, -13.218], [-0.044, 2.589, -13.563], [-6.761, 11.182, -13.025], [-1.02, 6.064, -13.085], [-9.468, 9.866, -13.064], [-2.559, 3.609, -12.964], [-7.679, 7.194, -12.738], [2.459, 4.739, -12.686], [-5.255, 8.691, -12.676], [-5.751, 4.921, -12.556], [-7.544, 9.425, -11.216], [0.156, 4.216, -11.13], [-4.338, 3.125, -10.871], [-7.63, 5.323, -10.67], [-2.83, 6.108, -10.609], [-1.893, 2.353, -10.389], [1.992, 1.96, -10.333], [-5.52, 6.014, -9.659], [-5.766, 9.922, -9.62], [1.944, 4.095, -8.795], [-2.045, 4.319, -8.627], [-9.996, 8.164, -8.612], [-2.04, 7.845, -8.481], [-5.98, 7.95, -8.24], [-0.022, 4.06, -7.202], [3.97, 4.069, -7.258], [-4.008, 3.939, -7.099], [-8.08, 8.049, -7.036], [-3.943, 8.014, -6.925], [-0.011, 2.034, -5.748], [-8.038, 6.039, -5.621], [-8.043, 10.099, -5.71], [0.018, 5.993, -5.663], [-4.008, 5.949, -5.648], [-6.02, 10.033, -4.257], [-2.007, 6.02, -4.257], [-6.02, 6.02, -4.257], [2.007, 2.007, -4.257], [-2.007, 2.007, -4.257], [-10.033, 8.027, -2.838], [-2.007, 8.027, -2.838], [-6.02, 8.027, -2.838], [2.007, 4.013, -2.838], [-2.007, 4.013, -2.838], [-4.013, 8.027, -1.419], [0.0, 4.013, -1.419], [-4.013, 4.013, -1.419], [-8.027, 8.027, -1.419], [4.013, 4.013, -1.419], [-8.027, 6.02, 0.0], [0.0, 6.02, 0.0], [-4.013, 6.02, 0.0], [-8.027, 10.033, 0.0], [0.0, 2.007, 0.0], [-2.007, 6.02, 1.419], [2.007, 2.007, 1.419], [-2.007, 2.007, 1.419], [-6.02, 6.02, 1.419], [-6.02, 10.033, 1.419], [-2.007, 8.027, 2.838], [2.007, 4.013, 2.838], [-2.007, 4.013, 2.838], [-6.02, 8.027, 2.838], [-10.033, 8.027, 2.838], [0.0, 4.013, 4.257], [-8.027, 8.027, 4.257], [4.013, 4.013, 4.257], [-4.013, 4.013, 4.257], [-4.013, 8.027, 4.257], [-0.029, 6.029, 5.697], [-8.008, 10.036, 5.646], [0.023, 2.0, 5.656], [-4.003, 6.004, 5.703], [-7.985, 6.022, 5.692], [-1.969, 2.032, 7.043], [-6.025, 9.94, 7.056], [2.037, 2.054, 7.075], [-5.994, 5.984, 7.154], [-2.01, 6.093, 7.176], [-10.132, 7.993, 8.393], [-1.857, 3.985, 8.479], [-5.943, 8.002, 8.583], [1.99, 4.077, 8.529], [-2.259, 8.065, 8.731], [-3.95, 3.924, 9.719], [-8.134, 7.62, 9.91], [0.03, 0.191, 10.062], [0.02, 3.785, 10.093], [-9.814, 9.954, 10.411], [-6.87, 9.92, 10.827], [-4.316, 8.728, 10.733], [-6.114, 6.3, 11.228], [-3.572, 5.973, 11.001], [-0.025, 6.256, 11.497], [-8.063, 7.967, 12.762], [-12.015, 7.87, 12.813], [0.252, 3.996, 12.866], [-4.245, 4.806, 13.223], [-6.05, 9.933, 13.221], [-7.404, 5.176, 13.343], [-1.699, 1.964, 12.902], [-9.992, 9.924, 13.256], [-2.175, 6.694, 13.236], [-5.317, 7.288, 13.48], [-10.067, 7.911, 15.068], [-2.905, 3.328, 15.063], [2.089, 4.319, 15.171], [-0.703, 5.157, 15.342], [-8.146, 9.97, 15.472], [-7.05, 7.265, 15.459], [-5.87, 4.492, 15.577], [-4.956, 9.17, 15.65], [0.126, 2.266, 15.324], [-3.884, 6.388, 15.466], [-5.559, 6.682, 17.872], [-3.473, 8.654, 18.004], [-2.282, 6.029, 17.63], [-4.172, 3.912, 17.768], [-8.784, 7.524, 17.717], [-6.633, 9.402, 17.872], [-11.874, 8.324, 17.589], [-10.077, 10.506, 17.47], [1.073, 5.255, 17.728], [-1.197, 3.406, 17.512], [-5.713, 4.541, 20.244], [-3.744, 6.606, 20.064], [-2.589, 3.788, 20.099], [-0.68, 5.835, 19.916], [-4.962, 9.343, 20.22], [-7.101, 7.426, 20.105], [-8.564, 9.929, 19.754], [-10.529, 7.9, 20.131], [0.274, 2.738, 19.841], [2.621, 4.547, 20.009]]}}], "notes_on_the_results": {"notes": ["at hole barriers under 0.02 eV the Fermi level is inside r²SCAN's own valence band, whose holes may hold the barrier up", "in all of its cells the two crystals have mixed, so the interface isn't abrupt: the barrier there is that of the mixed layer found, and not of the contact's own crystal and face, and the interface energy includes the heat of that reaction, as far as this thin cell and short search let it go", "the search could add or remove atoms at the chemical potentials given, as if from a reservoir, and the interface energy includes what that gained; had the two crystals been their only source, with pure elements left over, the same cells would give 0.33 J/m², or less if those elements reacted in turn"]}, "run_times": ["structure search with the learned potential PET-MAD, 5 runs (144 to 173 atoms): 412 to 839 s each on 16 vCPUs (AMD EPYC, Intel Xeon).", "r²SCAN relaxation in our DFT code, 4 runs (144 to 169 atoms): 249 to 582 s each on 16 vCPUs (AMD EPYC, Intel Xeon).", "r²SCAN single point in our DFT code (154 atoms): 715 s on 60 vCPUs (AMD EPYC).", "r²SCAN single point in our DFT code, 3 runs (144 to 169 atoms): 174 to 319 s each on 60 vCPUs (Intel Xeon)."]}